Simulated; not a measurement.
{"formula": "Y2Cu3Zn", "space_group": "Fmmm", "property": "plasma frequency and Fermi velocity", "method": {"name": "r²SCAN", "program": "The DFT code and BoltzTraP2 26.3.1", "known_error": "In our tests on 28 metals, its plasma frequencies missed the measured ones by 13% in the median and were mostly too high, most of all in the magnets Fe and FeSn, at 1.7 and 2.6 times the measured."}, "notes": ["BoltzTraP2 interpolated the bands from 8557 irreducible k-points. The sums over the Fermi surface are at 300 K, without spin–orbit coupling. The plasma frequency is Drude's, unscreened. All electrons are taken to have one mean free path λ, which isn't calculated. Correlations that make electrons heavier are left out."], "caution": "The crystal's structure or ground state is in some doubt; see the notes after the results.", "values": {"plasma_frequency_eV": 5.07, "rms_fermi_velocity_1e5_m_per_s": 5.04, "resistivity_times_mean_free_path_1e-16_ohm_m2": 10.7, "lowest_plasma_frequency_eV": 4.62, "highest_plasma_frequency_eV": 5.39, "resistivity_times_mean_free_path_along_best_axis_1e-16_ohm_m2": 10.4, "resistivity_times_mean_free_path_along_worst_axis_1e-16_ohm_m2": 11.2}, "structure": {"cell": {"a": 7.234, "b": 8.473, "c": 14.653}, "sites": [["Y", "8f", 0.25, 0.25, 0.25], ["Y", "8g", 0.2454, 0, 0], ["Cu", "8i", 0, 0, 0.1659], ["Cu", "16m", 0, 0.2497, 0.0832], ["Zn", "8i", 0, 0, 0.3336]], "relaxed_in": "r²SCAN", "starting_structure": "a calculated one from the Alexandria database"}, "ground_state": {"method": "r²SCAN", "program": "dft", "energy_above_hull_meV_per_atom": 23, "magnetic_order": "none"}, "notes_on_the_results": {"notes": ["The plasma frequency is 5.39 eV along c, 5.17 along b and 4.62 along a, with a root mean square of 5.07. On their own k-mesh, these sums have 0.73 states per eV and atom at the Fermi level.", "The resistivity times λ is 10.4 × 10⁻¹⁶ Ω m² along b, 10.6 along c and 11.2 along a, with a harmonic mean of 10.7.", "The remaining notes are on the crystal's structure and ground state.", "Another structure of this formula, one from Alexandria in space group Cm, lies 16 meV per atom below the crystal."]}, "run_times": {"this_property": ["r²SCAN single point with band energies, 23 runs (12 atoms, 192 k-points): from 8 s (bands at 79 k-points) to 66 s (bands at 855 k-points) on 16 vCPUs, summing to 15 min.", "BoltzTraP2, band interpolation and Boltzmann transport, 5 runs (12 atoms, 9 bands): from 3 s (79 irreducible k-points) to 47 s (2,735 irreducible k-points) on 4 vCPUs (AMD EPYC), summing to 69 s.", "BoltzTraP2, band interpolation and Boltzmann transport (12 atoms, 9 bands, 8,557 irreducible k-points): 3.4 min on 32 vCPUs (AMD EPYC).", "Together these used 6.0 vCPU-hours."]}}